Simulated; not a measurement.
{"formula": "YbSe", "space_group": "Fm-3m", "property": "stiffness", "units": {"bulk modulus": "GPa", "isotropic shear modulus": "GPa", "isotropic Young's modulus": "GPa", "elastic constant C₁₁": "GPa", "elastic constant C₁₂": "GPa", "elastic constant C₁₃": "GPa", "elastic constant C₃₃": "GPa", "elastic constant C₄₄": "GPa", "elastic constant C₆₆": "GPa"}, "notes": ["The starting structure is a measured one from the Crystallography Open Database, with 2 atoms in the primitive cell.", "A method without structure_from relaxed the crystal itself. Its time sums all of its runs on this crystal, with any search of magnetic orders. A method with structure_from starts from that ground state, whose runs its time leaves out, and so does one with relaxed_again_from, which then relaxes the crystal by its own method. Runs on elements and free atoms, which many crystals share, are mostly left out too. Machines differ, so like runs' times can differ severalfold. K-points are counted before symmetry."], "calculated": {"learned potentials": [{"method": "PET-OMat, Reuss's bound at 300 K, on a structure that the potential relaxed and DFT didn't", "program": "the learned potential PET-OMat", "relaxed_again_from": "r²SCAN+rVV10", "calculation": "quasi-harmonic phonons in a learned potential", "values": {"bulk modulus": 78.3}, "details": {"bulk modulus": "and 82.0 at 0 K without vibrations"}, "vCPU_hours": 0.034, "longest_run": "The learned potential PET-OMat, relaxation, and quasi-harmonic phonons in supercells (2-atom unit cell): 24 s on 4 vCPUs (AMD EPYC)"}], "the local density approximation": [{"method": "LDA", "program": "our DFT code", "structure_from": "LDA", "calculation": "small strains", "values": {"bulk modulus": 66.4, "isotropic shear modulus": 48.9, "isotropic Young's modulus": 118, "isotropic Poisson's ratio": 0.204, "elastic constant C₁₁": 181, "elastic constant C₁₂": 8.9, "elastic constant C₁₃": 8.9, "elastic constant C₃₃": 181, "elastic constant C₄₄": 32.8, "elastic constant C₆₆": 32.8}, "vCPU_hours": 0.11, "longest_run": "Our DFT code, LDA relaxation in a fixed cell for the elastic constants (2 atoms, 21×21×21 k-mesh, 1 step): 18 s on 16 vCPUs (Intel Xeon)"}], "GGAs": [{"method": "AM05", "program": "VASP 6.6.1", "structure_from": "AM05", "calculation": "small strains", "values": {"bulk modulus": 57.0, "isotropic shear modulus": 43.6, "isotropic Young's modulus": 104, "isotropic Poisson's ratio": 0.195, "elastic constant C₁₁": 154, "elastic constant C₁₂": 8.7, "elastic constant C₁₃": 8.7, "elastic constant C₃₃": 154, "elastic constant C₄₄": 30.7, "elastic constant C₆₆": 30.7}}, {"method": "BLYP", "program": "our DFT code", "structure_from": "BLYP", "calculation": "small strains", "values": {"bulk modulus": 43.2, "isotropic shear modulus": 34.2, "isotropic Young's modulus": 81.2, "isotropic Poisson's ratio": 0.186, "elastic constant C₁₁": 105, "elastic constant C₁₂": 12.4, "elastic constant C₁₃": 12.4, "elastic constant C₃₃": 105, "elastic constant C₄₄": 28.0, "elastic constant C₆₆": 28.0}, "vCPU_hours": 0.084, "longest_run": "Our DFT code, BLYP relaxation in a fixed cell for the elastic constants (2 atoms, 19×19×19 k-mesh, 1 step): 12 s on 16 vCPUs (Intel Xeon)"}, {"method": "PBE", "program": "our DFT code", "structure_from": "PBE", "calculation": "small strains", "values": {"bulk modulus": 50.3, "isotropic shear modulus": 38.8, "isotropic Young's modulus": 92.5, "isotropic Poisson's ratio": 0.193, "elastic constant C₁₁": 131, "elastic constant C₁₂": 10.0, "elastic constant C₁₃": 10.0, "elastic constant C₃₃": 131, "elastic constant C₄₄": 28.6, "elastic constant C₆₆": 28.6}, "vCPU_hours": 0.053, "longest_run": "Our DFT code, PBE relaxation in a fixed cell for the elastic constants (2 atoms, 20×20×20 k-mesh, 1 step): 7 s on 16 vCPUs (AMD EPYC)"}, {"method": "PBEsol", "program": "our DFT code", "structure_from": "PBEsol", "calculation": "small strains", "values": {"bulk modulus": 59.1, "isotropic shear modulus": 44.5, "isotropic Young's modulus": 107, "isotropic Poisson's ratio": 0.199, "elastic constant C₁₁": 160, "elastic constant C₁₂": 8.7, "elastic constant C₁₃": 8.7, "elastic constant C₃₃": 160, "elastic constant C₄₄": 30.7, "elastic constant C₆₆": 30.7}, "vCPU_hours": 0.044, "longest_run": "Our DFT code, PBEsol relaxation in a fixed cell for the elastic constants (2 atoms, 20×20×20 k-mesh, 1 step): 5 s on 16 vCPUs (AMD EPYC)"}, {"method": "PBEsol, Reuss's bound at 300 K, on the crystal relaxed again in that", "program": "Our DFT code; the learned potential PET-OMat", "relaxed_again_from": "r²SCAN+rVV10", "calculation": "quasi-harmonic phonons", "notes": ["Learned potentials only chose its wavevectors and screened its stability."], "values": {"bulk modulus": 56.2}, "details": {"bulk modulus": "and 59.3 at 0 K without vibrations"}, "vCPU_hours": 0.4, "longest_run": "Our DFT code, PBEsol single point (8 atoms, 128 k-points): 41 s on 4 vCPUs (Intel Xeon)"}, {"method": "revPBE", "program": "our DFT code", "structure_from": "revPBE", "calculation": "small strains", "values": {"bulk modulus": 44.6, "isotropic shear modulus": 35.7, "isotropic Young's modulus": 84.5, "isotropic Poisson's ratio": 0.184, "elastic constant C₁₁": 114, "elastic constant C₁₂": 9.8, "elastic constant C₁₃": 9.8, "elastic constant C₃₃": 114, "elastic constant C₄₄": 27.5, "elastic constant C₆₆": 27.5}, "vCPU_hours": 0.076, "longest_run": "Our DFT code, revPBE relaxation in a fixed cell for the elastic constants (2 atoms, 20×20×20 k-mesh, 1 step): 11 s on 16 vCPUs (AMD EPYC)"}, {"method": "RPBE", "program": "our DFT code", "structure_from": "RPBE", "calculation": "small strains", "values": {"bulk modulus": 42.9, "isotropic shear modulus": 34.6, "isotropic Young's modulus": 81.8, "isotropic Poisson's ratio": 0.182, "elastic constant C₁₁": 109, "elastic constant C₁₂": 9.9, "elastic constant C₁₃": 9.9, "elastic constant C₃₃": 109, "elastic constant C₄₄": 27.1, "elastic constant C₆₆": 27.1}, "vCPU_hours": 0.098, "longest_run": "Our DFT code, RPBE relaxation in a fixed cell for the elastic constants (2 atoms, 19×19×19 k-mesh, 1 step): 14 s on 16 vCPUs (Intel Xeon)"}], "GGAs with dispersion forces": [{"method": "BEEF-vdW", "program": "VASP 6.6.1", "structure_from": "BEEF-vdW", "calculation": "small strains", "values": {"bulk modulus": 42.6, "isotropic shear modulus": 35.3, "isotropic Young's modulus": 83.0, "isotropic Poisson's ratio": 0.175, "elastic constant C₁₁": 111, "elastic constant C₁₂": 8.2, "elastic constant C₁₃": 8.2, "elastic constant C₃₃": 111, "elastic constant C₄₄": 27.3, "elastic constant C₆₆": 27.3}}, {"method": "optB86b-vdW", "program": "VASP 6.6.1", "structure_from": "optB86b-vdW", "calculation": "small strains", "values": {"bulk modulus": 57.8, "isotropic shear modulus": 42.5, "isotropic Young's modulus": 102, "isotropic Poisson's ratio": 0.205, "elastic constant C₁₁": 154, "elastic constant C₁₂": 9.8, "elastic constant C₁₃": 9.8, "elastic constant C₃₃": 154, "elastic constant C₄₄": 29.4, "elastic constant C₆₆": 29.4}}, {"method": "optB88-vdW", "program": "VASP 6.6.1", "structure_from": "optB88-vdW", "calculation": "small strains", "values": {"bulk modulus": 55.5, "isotropic shear modulus": 40.9, "isotropic Young's modulus": 98.4, "isotropic Poisson's ratio": 0.204, "elastic constant C₁₁": 145, "elastic constant C₁₂": 10.8, "elastic constant C₁₃": 10.8, "elastic constant C₃₃": 145, "elastic constant C₄₄": 29.0, "elastic constant C₆₆": 29.0}}, {"method": "PBE+D3", "program": "our DFT code", "structure_from": "PBE+D3", "calculation": "small strains", "values": {"bulk modulus": 57.0, "isotropic shear modulus": 43.7, "isotropic Young's modulus": 105, "isotropic Poisson's ratio": 0.195, "elastic constant C₁₁": 159, "elastic constant C₁₂": 6.1, "elastic constant C₁₃": 6.1, "elastic constant C₃₃": 159, "elastic constant C₄₄": 29.6, "elastic constant C₆₆": 29.6}, "vCPU_hours": 0.093, "longest_run": "Our DFT code, PBE+D3 relaxation in a fixed cell for the elastic constants (2 atoms, 20×20×20 k-mesh, 1 step): 15 s on 16 vCPUs (Intel Xeon)"}, {"method": "rev-vdW-DF2", "program": "VASP 6.6.1", "structure_from": "rev-vdW-DF2", "calculation": "small strains", "values": {"bulk modulus": 56.0, "isotropic shear modulus": 42.2, "isotropic Young's modulus": 101, "isotropic Poisson's ratio": 0.199, "elastic constant C₁₁": 150, "elastic constant C₁₂": 8.7, "elastic constant C₁₃": 8.7, "elastic constant C₃₃": 150, "elastic constant C₄₄": 29.4, "elastic constant C₆₆": 29.4}}, {"method": "revPBE+D3", "program": "our DFT code", "structure_from": "revPBE+D3", "calculation": "small strains", "values": {"bulk modulus": 57.3, "isotropic shear modulus": 45.1, "isotropic Young's modulus": 107, "isotropic Poisson's ratio": 0.188, "elastic constant C₁₁": 168, "elastic constant C₁₂": 2.2, "elastic constant C₁₃": 2.2, "elastic constant C₃₃": 168, "elastic constant C₄₄": 29.4, "elastic constant C₆₆": 29.4}, "vCPU_hours": 0.044, "longest_run": "Our DFT code, revPBE+D3 relaxation in a fixed cell for the elastic constants (2 atoms, 20×20×20 k-mesh, 1 step): 5 s on 16 vCPUs (AMD EPYC)"}, {"method": "rVV10", "program": "VASP 6.6.1", "structure_from": "rVV10", "calculation": "small strains", "values": {"bulk modulus": 54.2, "isotropic shear modulus": 39.2, "isotropic Young's modulus": 94.8, "isotropic Poisson's ratio": 0.208, "elastic constant C₁₁": 139, "elastic constant C₁₂": 11.7, "elastic constant C₁₃": 11.7, "elastic constant C₃₃": 139, "elastic constant C₄₄": 28.0, "elastic constant C₆₆": 28.0}}, {"method": "vdW-DF-cx", "program": "VASP 6.6.1", "structure_from": "vdW-DF-cx", "calculation": "small strains", "values": {"bulk modulus": 58.6, "isotropic shear modulus": 44.0, "isotropic Young's modulus": 106, "isotropic Poisson's ratio": 0.2, "elastic constant C₁₁": 160, "elastic constant C₁₂": 7.7, "elastic constant C₁₃": 7.7, "elastic constant C₃₃": 160, "elastic constant C₄₄": 29.9, "elastic constant C₆₆": 29.9}}, {"method": "vdW-DF2", "program": "VASP 6.6.1", "structure_from": "vdW-DF2", "calculation": "small strains", "values": {"bulk modulus": 44.8, "isotropic shear modulus": 33.6, "isotropic Young's modulus": 80.7, "isotropic Poisson's ratio": 0.199, "elastic constant C₁₁": 109, "elastic constant C₁₂": 12.8, "elastic constant C₁₃": 12.8, "elastic constant C₃₃": 109, "elastic constant C₄₄": 26.5, "elastic constant C₆₆": 26.5}}, {"method": "vdW-DF3-opt2", "program": "VASP 6.6.1", "structure_from": "vdW-DF3-opt2", "calculation": "small strains", "values": {"bulk modulus": 57.4, "isotropic shear modulus": 42.9, "isotropic Young's modulus": 103, "isotropic Poisson's ratio": 0.201, "elastic constant C₁₁": 155, "elastic constant C₁₂": 8.8, "elastic constant C₁₃": 8.8, "elastic constant C₃₃": 155, "elastic constant C₄₄": 29.6, "elastic constant C₆₆": 29.6}}], "meta-GGAs": [{"method": "LAK", "program": "VASP 6.6.1", "structure_from": "LAK", "calculation": "small strains", "values": {"bulk modulus": 55.0, "isotropic shear modulus": 41.7, "isotropic Young's modulus": 99.9, "isotropic Poisson's ratio": 0.197, "elastic constant C₁₁": 136, "elastic constant C₁₂": 14.7, "elastic constant C₁₃": 14.7, "elastic constant C₃₃": 136, "elastic constant C₄₄": 32.5, "elastic constant C₆₆": 32.5}}, {"method": "MS2", "program": "VASP 6.6.1", "structure_from": "MS2", "calculation": "small strains", "values": {"bulk modulus": 57.9, "isotropic shear modulus": 43.7, "isotropic Young's modulus": 105, "isotropic Poisson's ratio": 0.199, "elastic constant C₁₁": 160, "elastic constant C₁₂": 7.1, "elastic constant C₁₃": 7.1, "elastic constant C₃₃": 160, "elastic constant C₄₄": 29.5, "elastic constant C₆₆": 29.5}}, {"method": "OFR2", "program": "VASP 6.6.1", "structure_from": "OFR2", "calculation": "small strains", "values": {"bulk modulus": 58.1, "isotropic shear modulus": 46.2, "isotropic Young's modulus": 110, "isotropic Poisson's ratio": 0.186, "elastic constant C₁₁": 160, "elastic constant C₁₂": 7.1, "elastic constant C₁₃": 7.1, "elastic constant C₃₃": 160, "elastic constant C₄₄": 32.5, "elastic constant C₆₆": 32.5}}, {"method": "revTPSS", "program": "VASP 6.6.1", "structure_from": "revTPSS", "calculation": "small strains", "values": {"bulk modulus": 59.5, "isotropic shear modulus": 44.1, "isotropic Young's modulus": 106, "isotropic Poisson's ratio": 0.203, "elastic constant C₁₁": 162, "elastic constant C₁₂": 8.3, "elastic constant C₁₃": 8.3, "elastic constant C₃₃": 162, "elastic constant C₄₄": 29.9, "elastic constant C₆₆": 29.9}}, {"method": "r²SCAN", "program": "our DFT code", "structure_from": "r²SCAN", "calculation": "small strains", "values": {"bulk modulus": 56.2, "isotropic shear modulus": 43.9, "isotropic Young's modulus": 104, "isotropic Poisson's ratio": 0.19, "elastic constant C₁₁": 147, "elastic constant C₁₂": 10.7, "elastic constant C₁₃": 10.7, "elastic constant C₃₃": 147, "elastic constant C₄₄": 32.4, "elastic constant C₆₆": 32.4}, "vCPU_hours": 0.12, "longest_run": "Our DFT code, r²SCAN relaxation in a fixed cell for the elastic constants (2 atoms, 20×20×20 k-mesh, 1 step): 14 s on 16 vCPUs (AMD EPYC)"}, {"method": "r²SCAN", "program": "VASP 6.6.1", "structure_from": "r²SCAN", "calculation": "small strains", "values": {"bulk modulus": 57.9, "isotropic shear modulus": 44.5, "isotropic Young's modulus": 106, "isotropic Poisson's ratio": 0.194, "elastic constant C₁₁": 151, "elastic constant C₁₂": 11.5, "elastic constant C₁₃": 11.5, "elastic constant C₃₃": 151, "elastic constant C₄₄": 32.7, "elastic constant C₆₆": 32.7}}, {"method": "r²SCAN+D3", "program": "our DFT code", "structure_from": "r²SCAN+D3", "calculation": "small strains", "values": {"bulk modulus": 59.3, "isotropic shear modulus": 46.3, "isotropic Young's modulus": 110, "isotropic Poisson's ratio": 0.19, "elastic constant C₁₁": 160, "elastic constant C₁₂": 9.0, "elastic constant C₁₃": 9.0, "elastic constant C₃₃": 160, "elastic constant C₄₄": 33.0, "elastic constant C₆₆": 33.0}, "vCPU_hours": 0.25, "longest_run": "Our DFT code, r²SCAN+D3 relaxation in a fixed cell for the elastic constants (2 atoms, 20×20×20 k-mesh, 1 step): 29 s on 16 vCPUs (Intel Xeon)"}, {"method": "r²SCAN+D4", "program": "our DFT code", "structure_from": "r²SCAN+D4", "calculation": "small strains", "values": {"bulk modulus": 57.9, "isotropic shear modulus": 45.2, "isotropic Young's modulus": 108, "isotropic Poisson's ratio": 0.19, "elastic constant C₁₁": 154, "elastic constant C₁₂": 9.9, "elastic constant C₁₃": 9.9, "elastic constant C₃₃": 154, "elastic constant C₄₄": 32.8, "elastic constant C₆₆": 32.8}, "vCPU_hours": 0.14, "longest_run": "Our DFT code, r²SCAN+D4 relaxation in a fixed cell for the elastic constants (2 atoms, 20×20×20 k-mesh, 1 step): 17 s on 16 vCPUs (AMD EPYC)"}, {"method": "r²SCAN+rVV10", "program": "our DFT code", "structure_from": "r²SCAN+rVV10", "calculation": "small strains", "values": {"bulk modulus": 59.7, "isotropic shear modulus": 46.1, "isotropic Young's modulus": 110, "isotropic Poisson's ratio": 0.193, "elastic constant C₁₁": 160, "elastic constant C₁₂": 9.6, "elastic constant C₁₃": 9.6, "elastic constant C₃₃": 160, "elastic constant C₄₄": 32.8, "elastic constant C₆₆": 32.8}, "vCPU_hours": 0.11, "longest_run": "Our DFT code, r²SCAN+rVV10 relaxation in a fixed cell for the elastic constants (2 atoms, 20×20×20 k-mesh, 1 step): 13 s on 16 vCPUs (AMD EPYC)"}, {"method": "r²SCAN+rVV10, Reuss's bound at 300 K", "program": "Our DFT code; the learned potential PET-OMat", "structure_from": "r²SCAN+rVV10", "calculation": "quasi-harmonic phonons", "notes": ["Learned potentials only chose its wavevectors and screened its stability."], "values": {"bulk modulus": 57.3}, "details": {"bulk modulus": "and 60.1 at 0 K without vibrations"}, "vCPU_hours": 4.9, "longest_run": "Our DFT code, r²SCAN+rVV10 single point (8 atoms, 128 k-points): 5.3 min on 4 vCPUs (AMD EPYC)"}, {"method": "SCAN", "program": "VASP 6.6.1", "structure_from": "SCAN", "calculation": "small strains", "values": {"bulk modulus": 58.9, "isotropic shear modulus": 44.7, "isotropic Young's modulus": 107, "isotropic Poisson's ratio": 0.197, "elastic constant C₁₁": 155, "elastic constant C₁₂": 10.9, "elastic constant C₁₃": 10.9, "elastic constant C₃₃": 155, "elastic constant C₄₄": 32.1, "elastic constant C₆₆": 32.1}}], "hybrid functionals": [{"method": "B3LYP", "program": "our DFT code", "structure_from": "B3LYP", "calculation": "small strains in a hybrid", "caution": "Some of these results are doubtful; see the notes after them.", "values": {"bulk modulus": 45.8, "isotropic shear modulus": 34.4, "isotropic Young's modulus": 82.4, "isotropic Poisson's ratio": 0.2, "elastic constant C₁₁": 105, "elastic constant C₁₂": 16.1, "elastic constant C₁₃": 16.1, "elastic constant C₃₃": 105, "elastic constant C₄₄": 28.8, "elastic constant C₆₆": 28.8}, "vCPU_hours": 0.59, "longest_run": "Our DFT code, B3LYP relaxation in a fixed cell for the elastic constants (2 atoms, 9×9×9 k-mesh, 1 step): 52 s on 16 vCPUs (Intel Xeon)", "notes_on_the_results": {"notes": ["Our DFT code strained the relaxed crystal in B3LYP. Its stresses aren't corrected for its coarse k-mesh, since r²SCAN may not hold this insulator's state."]}}, {"method": "HSE06", "program": "our DFT code", "structure_from": "HSE06", "calculation": "small strains in HSE06", "notes": ["Our DFT code strained the relaxed crystal in HSE06. Its stresses aren't corrected for its coarse k-mesh, since r²SCAN may not hold this insulator's state."], "values": {"bulk modulus": 49.2, "isotropic shear modulus": 36.5, "isotropic Young's modulus": 87.8, "isotropic Poisson's ratio": 0.202, "elastic constant C₁₁": 119, "elastic constant C₁₂": 14.3, "elastic constant C₁₃": 14.3, "elastic constant C₃₃": 119, "elastic constant C₄₄": 28.6, "elastic constant C₆₆": 28.6}, "vCPU_hours": 0.81, "longest_run": "Our DFT code, HSE06 relaxation in a fixed cell for the elastic constants (2 atoms, 1,024 k-points, 1 step): 98 s on 16 vCPUs (Intel Xeon)"}, {"method": "HSE06+D3", "program": "our DFT code", "structure_from": "HSE06+D3", "calculation": "small strains in HSE06", "notes": ["Our DFT code strained the relaxed crystal in HSE06+D3. Its stresses aren't corrected for its coarse k-mesh, since r²SCAN may not hold this insulator's state."], "values": {"bulk modulus": 56.0, "isotropic shear modulus": 42.1, "isotropic Young's modulus": 101, "isotropic Poisson's ratio": 0.199, "elastic constant C₁₁": 150, "elastic constant C₁₂": 9.0, "elastic constant C₁₃": 9.0, "elastic constant C₃₃": 150, "elastic constant C₄₄": 29.4, "elastic constant C₆₆": 29.4}, "vCPU_hours": 0.77, "longest_run": "Our DFT code, HSE06+D3 relaxation in a fixed cell for the elastic constants (2 atoms, 1,024 k-points, 1 step): 99 s on 16 vCPUs (Intel Xeon)"}, {"method": "HSEsol", "program": "our DFT code", "structure_from": "HSEsol", "calculation": "small strains in a hybrid", "caution": "Some of these results are doubtful; see the notes after them.", "values": {"bulk modulus": 53.2, "isotropic shear modulus": 39.5, "isotropic Young's modulus": 95.0, "isotropic Poisson's ratio": 0.203, "elastic constant C₁₁": 133, "elastic constant C₁₂": 13.3, "elastic constant C₁₃": 13.3, "elastic constant C₃₃": 133, "elastic constant C₄₄": 29.7, "elastic constant C₆₆": 29.7}, "vCPU_hours": 0.75, "longest_run": "Our DFT code, HSEsol relaxation in a fixed cell for the elastic constants (2 atoms, 1,024 k-points, 1 step): 69 s on 16 vCPUs (Intel Xeon)", "notes_on_the_results": {"notes": ["Our DFT code strained the relaxed crystal in HSEsol. Its stresses aren't corrected for its coarse k-mesh, since r²SCAN may not hold this insulator's state."]}}, {"method": "PBE0", "program": "our DFT code", "structure_from": "PBE0", "calculation": "small strains in a hybrid", "notes": ["Our DFT code strained the relaxed crystal in PBE0. Its stresses aren't corrected for its coarse k-mesh, since r²SCAN may not hold this insulator's state."], "values": {"bulk modulus": 49.6, "isotropic shear modulus": 36.6, "isotropic Young's modulus": 88.2, "isotropic Poisson's ratio": 0.203, "elastic constant C₁₁": 120, "elastic constant C₁₂": 14.5, "elastic constant C₁₃": 14.5, "elastic constant C₃₃": 120, "elastic constant C₄₄": 28.7, "elastic constant C₆₆": 28.7}, "vCPU_hours": 1.5, "longest_run": "Our DFT code, PBE0 relaxation in a fixed cell for the elastic constants (2 atoms, 1,024 k-points, 1 step): 3.5 min on 16 vCPUs (Intel Xeon)"}, {"method": "r²SCAN0", "program": "our DFT code", "structure_from": "r²SCAN0", "calculation": "small strains in a hybrid", "caution": "Some of these results are doubtful; see the notes after them.", "values": {"bulk modulus": 53.1, "isotropic shear modulus": 39.4, "isotropic Young's modulus": 94.8, "isotropic Poisson's ratio": 0.203, "elastic constant C₁₁": 129, "elastic constant C₁₂": 15.0, "elastic constant C₁₃": 15.0, "elastic constant C₃₃": 129, "elastic constant C₄₄": 30.6, "elastic constant C₆₆": 30.6}, "vCPU_hours": 1.1, "longest_run": "Our DFT code, r²SCAN0 relaxation in a fixed cell for the elastic constants (2 atoms, 1,024 k-points, 1 step): 1.7 min on 16 vCPUs (AMD EPYC)", "notes_on_the_results": {"notes": ["Our DFT code strained the relaxed crystal in r²SCAN0. Its stresses aren't corrected for its coarse k-mesh, since r²SCAN may not hold this insulator's state."]}}, {"method": "r²SCANh", "program": "our DFT code", "structure_from": "r²SCANh", "calculation": "small strains in a hybrid", "notes": ["Our DFT code strained the relaxed crystal in r²SCANh. Its stresses are corrected for a coarse k-mesh by runs of r²SCAN.", "With unscreened exchange a metal's shear constants may be further off."], "caution": "Some of these results are doubtful; see the notes after them.", "values": {"bulk modulus": 51.9, "isotropic shear modulus": 41.1, "isotropic Young's modulus": 97.5, "isotropic Poisson's ratio": 0.187, "elastic constant C₁₁": 133, "elastic constant C₁₂": 11.6, "elastic constant C₁₃": 11.6, "elastic constant C₃₃": 133, "elastic constant C₄₄": 31.6, "elastic constant C₆₆": 31.6}, "vCPU_hours": 2.8, "longest_run": "Our DFT code, r²SCANh relaxation in a fixed cell for the elastic constants (2 atoms, 1,024 k-points, 1 step): 3.7 min on 16 vCPUs (Intel Xeon)", "notes_on_the_results": {"notes": ["r²SCAN has next to no gap there, so that correction is rough.", "With 1,331 k-points on the coarse mesh in place of 1,024, the bulk and shear moduli are 51.8 and 41.1 GPa, and single strains' stiffnesses move by up to 1%."]}}], "the RPA": [{"method": "RPA", "program": "our DFT code", "structure_from": "r²SCAN+rVV10", "calculation": "the RPA on the bulk modulus", "uncertainty_of_the_calculation": {"bulk modulus": 2.5}, "values": {"bulk modulus": 57.0}, "vCPU_hours": 64, "longest_run": "Our DFT code, RPA@r²SCAN total energy at reduced cutoffs with its ground state (2 atoms, 6×6×6 k-mesh, 99 empty bands, 200 eV response cutoff): 27 min on 32 vCPUs (AMD EPYC)"}]}, "without_a_value": [{"methods": ["AFQMC on the volume"], "why": "Our set-up doesn't run it: AFQMC isn't set up for Yb, for want of an atomic dataset with which its Hartree–Fock and RPA parts are known to be sound."}, {"methods": ["quasi-harmonic phonons in a learned potential (potential: PET-MAD)"]}, {"methods": ["quasi-harmonic phonons in a learned potential (potential: PET-OMAD)"]}]}